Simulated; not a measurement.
{"material": "amorphous SiO₂/largely crystalline HfO₂ with an oxide layer of 75% C and 25% Dy", "family": "dipole layers between amorphous silica and largely crystalline hafnia", "design": {"dopant": "Dy", "codopant": "C", "share": 75}, "added_cations_1e14_per_cm2": {"C": 5.44, "Dy": 1.81}, "method": "Learned potentials made this structure. NEP89 quenched the two films, and PET-MAD relaxed them, and then, with every mass set to 25 u, melted the middle of the stack at 5000 K, held it at 3200 K for 4.5 ps, cooled it to 1400 K in 9 ps and then to 100 K, and relaxed it. r²SCAN in our DFT code at 500 eV (PAW, Γ point, dipole correction) then relaxed it for up to 12 steps, towards 0.12 eV/Å. Atoms tagged 0 stayed where the potentials put them, and those tagged 2 moved as one body. The undoped stacks' and crystalline oxides' values were calculated beforehand in our DFT code, with the same PAW files. A threshold shift is the vacuum step of a blank, which is the same stack with a layer of HfO₂, less this stack's. The learned potential is poor for open 4f shells, so it melted Y in place of Dy, and only the DFT relaxation tells the two apart. There Dy is trivalent, with its 4f electrons held in the core, so their levels are left out of the gap. In trials with C alone, no chain of bonds joined the silica to the hafnia in 12 of 16 cells. The shift of such a cell is that of two separate faces with the oxide between them, and not of a bonded gate stack. About half of the carbon was free CO₂.", "check_against_measurements": "This method missed its check: for six elements, differences between mean shifts were 0.32 V off, where 0.25 was allowed and predicting no change gives 0.44. That supports a large change's direction, and not its size. The other quantities are unchecked. No measured shift was compared for C. Measured with Dy alone, in other stacks: about −0.25 V from a 1 nm cap, of which an unknown share reached the interface (Van Elshocht et al., Journal of Vacuum Science and Technology B 27, 209, 2009).", "limits": "There is no silicon channel, gate metal or fixed charge, and the layer was put at the interface by hand. The potentials have no explicit long-range electrostatics. PET-MAD's energies favour large dipoles more than r²SCAN's do, so it probably exaggerates differences between layers. The slab's free faces can set its gap. The melt's height is fixed by an assumed volume for each oxide, which the added thickness mostly repeats.", "note": "This is one small glass. Its step scatters from glass to glass by 0.6 to 1.2 V, depending on the layer, so only the mean of many is a prediction. A state's shares are as our DFT code divides it among the atoms, and another division would give other shares.", "caution": "Some of these results are doubtful; see the notes after them.", "zero_of_the_shifts": "The blank only adds HfO₂ to HfO₂, which should shift nothing, yet its vacuum step lies 0.26 ± 0.05 V from that of the stack with no layer, for an unknown cause. So the zero of these shifts is unsure by about that much, and those from the blank were mostly more negative than the measured ones.", "r2SCAN": {"vacuum_step_hafnia_less_silica_eV": -1.466, "slab_gap_eV": 4.003, "highest_filled_state_shares": {"Si": 0.04, "O": 0.95, "Hf": 0.0, "Dy": 0.0, "C": 0.01}, "lowest_empty_state_shares": {"Si": 0.0, "O": 0.41, "Hf": 0.57, "Dy": 0.01, "C": 0.01}, "threshold_shift_V": -0.4, "largest_force_left_eV_per_angstrom": 0.103, "dopants": {"C": {"effective_coordination_number": 2.58, "oxygen_bond_angstrom": 1.239, "share_of_its_oxygens_on_Si": 0.06, "share_of_its_oxygens_on_Hf": 0.62}, "Dy": {"effective_coordination_number": 5.27, "oxygen_bond_angstrom": 2.293, "share_of_its_oxygens_on_Si": 0.17, "share_of_its_oxygens_on_Hf": 0.58}}, "Si_O_Si_bridges": 46, "oxygens_on_one_Si": 4, "O_O_bonds": 0}, "structure_from_the_learned_potentials": {"cell_angstrom": [10.5, 10.5, 30.0], "elements": "Si O O O O Si O Si O O O O O O O O Si O O O O Si Si O Si Si Si Si O O O O O O O O O Si O O O Si Si O O O Si O Si Si Si Si O O Si O O O O O O O Si Si O O Si Si O Si O O O O O O O Hf O O O O O O Hf Hf Hf Hf Hf Hf Hf O O Hf Hf Hf Hf Hf Hf Hf Hf Hf Hf O O O O O Hf O O O Hf O O Hf O O O O O O O O O O O O O Hf O O Hf O O O O O Hf O O O O O O Dy O O O O O C C O O C O O O O O C O O C Dy C", "tags": "00000110011001011111111110001000100000011011111001110100100101001111111022111212111212111222212111111221221221112122111222122212221122221112211211111111111111111111111", "positions_angstrom": [[9.438, 1.567, 7.348], [3.667, 6.087, 7.507], [10.252, 8.343, 5.727], [7.912, 2.169, 7.5], [0.241, 3.894, 8.629], [2.037, 8.628, 13.604], [7.534, 1.605, 14.103], [0.986, 3.529, 7.255], [6.335, 0.138, 7.262], [7.026, 5.688, 11.602], [4.835, 10.316, 10.87], [3.45, 8.221, 9.03], [4.907, 9.695, 5.37], [1.528, 2.429, 10.41], [9.073, 8.654, 8.226], [2.709, 3.92, 12.547], [0.304, 6.868, 11.658], [6.478, 1.688, 11.694], [0.84, 5.685, 10.645], [5.747, 10.274, 13.323], [3.438, 9.05, 12.883], [6.39, 6.994, 10.806], [8.826, 2.539, 13.967], [1.387, 7.408, 12.716], [10.206, 4.98, 9.684], [6.342, 1.71, 7.617], [2.511, 9.424, 8.44], [1.383, 8.343, 5.931], [0.947, 9.846, 13.564], [2.467, 2.821, 7.378], [5.47, 8.047, 7.311], [5.261, 2.635, 6.801], [8.466, 3.909, 13.183], [9.355, 0.16, 6.567], [1.267, 4.969, 6.581], [10.402, 2.577, 6.492], [9.43, 6.233, 8.967], [3.481, 10.419, 5.782], [10.253, 1.352, 8.742], [1.829, 10.383, 9.517], [5.41, 6.58, 9.548], [2.72, 5.62, 6.261], [6.132, 1.392, 13.265], [9.11, 4.273, 10.671], [5.886, 1.737, 9.167], [5.606, 7.969, 11.85], [2.622, 2.629, 11.628], [7.583, 8.795, 5.982], [6.082, 9.27, 6.447], [5.3, 1.382, 10.614], [4.89, 9.39, 12.227], [9.103, 7.718, 9.519], [2.229, 6.995, 5.497], [0.07, 0.485, 11.29], [9.071, 9.065, 6.638], [2.196, 9.582, 5.212], [2.14, 1.448, 12.709], [1.453, 8.596, 7.537], [3.56, 4.339, 5.594], [7.641, 7.82, 10.194], [3.37, 10.364, 7.422], [10.229, 8.047, 10.66], [4.518, 7.212, 8.319], [3.714, 2.834, 6.281], [10.08, 1.676, 13.502], [9.504, 6.212, 12.434], [0.68, 0.727, 12.777], [8.479, 5.017, 11.977], [4.987, 2.355, 13.766], [0.779, 1.056, 9.949], [4.02, 2.307, 10.885], [3.457, 1.497, 5.351], [0.236, 9.818, 22.762], [3.741, 2.045, 22.97], [6.658, 1.521, 18.881], [1.906, 8.376, 21.082], [4.552, 0.388, 20.612], [7.239, 0.572, 24.35], [5.669, 3.11, 21.137], [7.235, 9.818, 22.763], [1.719, 2.829, 18.5], [2.117, 3.166, 21.14], [0.816, 0.558, 20.166], [5.487, 6.979, 24.781], [3.873, 4.179, 20.638], [3.739, 0.571, 24.349], [7.92, 2.489, 17.61], [6.283, 1.074, 20.803], [2.072, 8.3, 17.168], [1.988, 8.41, 23.246], [8.988, 3.163, 23.266], [8.986, 4.537, 24.735], [1.989, 1.722, 24.786], [6.865, 9.982, 17.978], [5.488, 8.409, 23.246], [9.935, 10.392, 18.625], [2.696, 10.094, 20.333], [7.355, 4.527, 20.515], [1.475, 5.006, 18.253], [0.218, 2.677, 20.342], [4.59, 7.244, 19.439], [7.237, 5.829, 24.36], [3.737, 5.829, 24.36], [5.483, 5.483, 20.126], [8.987, 6.978, 24.781], [5.486, 9.783, 24.713], [9.619, 1.969, 18.768], [1.986, 4.537, 24.735], [5.489, 3.161, 23.267], [5.527, 8.066, 21.012], [7.921, 5.91, 16.314], [0.862, 9.78, 17.49], [0.237, 5.828, 24.359], [3.267, 8.783, 18.829], [3.736, 4.569, 22.781], [0.238, 0.572, 24.349], [8.445, 0.435, 17.22], [2.827, 4.887, 16.636], [2.952, 5.68, 19.639], [0.237, 4.57, 22.779], [5.487, 4.537, 24.734], [7.238, 4.571, 22.78], [6.206, 2.399, 16.459], [0.238, 2.047, 22.97], [8.99, 9.782, 24.714], [1.986, 6.978, 24.779], [7.312, 10.073, 20.04], [3.738, 7.292, 22.964], [0.237, 7.292, 22.962], [8.988, 8.408, 23.246], [0.271, 4.685, 19.779], [8.869, 3.127, 21.138], [1.99, 3.161, 23.266], [8.989, 1.721, 24.788], [7.237, 7.292, 22.963], [7.24, 2.047, 22.972], [7.142, 8.915, 15.857], [10.456, 4.297, 16.919], [7.548, 8.038, 20.243], [5.491, 1.721, 24.788], [1.989, 9.784, 24.714], [1.006, 6.941, 18.175], [9.251, 8.415, 21.184], [3.733, 9.817, 22.761], [0.943, 3.342, 15.145], [0.183, 6.856, 20.654], [3.875, 2.966, 18.987], [3.854, 6.807, 17.162], [8.717, 8.755, 18.595], [8.562, 9.335, 14.077], [4.021, 2.041, 16.249], [2.861, 2.212, 18.697], [7.848, 9.151, 14.952], [4.459, 5.564, 15.355], [2.938, 0.977, 18.652], [5.162, 1.615, 16.516], [6.169, 8.058, 18.517], [5.362, 0.364, 16.852], [8.392, 6.18, 20.373], [2.228, 8.231, 15.176], [9.227, 3.023, 15.592], [3.77, 5.771, 16.361], [9.808, 7.158, 15.815], [7.618, 4.069, 18.661], [8.87, 6.527, 16.079], [3.417, 3.518, 14.542], [10.488, 3.578, 15.871]]}, "structure_after_r2SCAN": {"cell_angstrom": [10.5, 10.5, 30.0], "elements": "Si O O O O Si O Si O O O O O O O O Si O O O O Si Si O Si Si Si Si O O O O O O O O O Si O O O Si Si O O O Si O Si Si Si Si O O Si O O O O O O O Si Si O O Si Si O Si O O O O O O O Hf O O O O O O Hf Hf Hf Hf Hf Hf Hf O O Hf Hf Hf Hf Hf Hf Hf Hf Hf Hf O O O O O Hf O O O Hf O O Hf O O O O O O O O O O O O O Hf O O Hf O O O O O Hf O O O O O O Dy O O O O O C C O O C O O O O O C O O C Dy C", "tags": "00000110011001011111111110001000100000011011111001110100100101001111111022111212111212111222212111111221221221112122111222122212221122221112211211111111111111111111111", "positions_angstrom": [[9.438, 1.567, 7.348], [3.667, 6.087, 7.507], [10.252, 8.343, 5.727], [7.912, 2.169, 7.5], [0.241, 3.894, 8.629], [1.961, 8.583, 13.487], [7.396, 1.522, 14.087], [0.986, 3.529, 7.255], [6.335, 0.138, 7.262], [6.946, 5.648, 11.575], [4.804, 10.268, 10.773], [3.45, 8.221, 9.03], [4.907, 9.695, 5.37], [1.476, 2.405, 10.389], [9.073, 8.654, 8.226], [2.619, 3.9, 12.483], [0.206, 6.796, 11.658], [6.412, 1.627, 11.666], [0.772, 5.623, 10.669], [5.566, 10.252, 13.273], [3.313, 9.005, 12.693], [6.348, 6.966, 10.785], [8.693, 2.434, 13.863], [1.294, 7.318, 12.708], [10.163, 4.956, 9.667], [6.342, 1.71, 7.617], [2.511, 9.424, 8.44], [1.383, 8.343, 5.931], [0.854, 9.779, 13.489], [2.467, 2.821, 7.378], [5.47, 8.047, 7.311], [5.261, 2.635, 6.801], [8.332, 3.78, 13.055], [9.355, 0.16, 6.567], [1.267, 4.969, 6.581], [10.402, 2.577, 6.492], [9.43, 6.233, 8.967], [3.481, 10.419, 5.782], [10.253, 1.352, 8.742], [1.831, 10.367, 9.527], [5.384, 6.546, 9.532], [2.72, 5.62, 6.261], [6.002, 1.352, 13.222], [9.025, 4.241, 10.595], [5.859, 1.748, 9.152], [5.564, 7.943, 11.826], [2.558, 2.586, 11.602], [7.583, 8.795, 5.982], [6.082, 9.27, 6.447], [5.249, 1.343, 10.568], [4.796, 9.35, 12.131], [9.067, 7.707, 9.512], [2.229, 6.995, 5.497], [0.009, 0.433, 11.232], [9.071, 9.065, 6.638], [2.196, 9.582, 5.212], [2.038, 1.422, 12.685], [1.453, 8.596, 7.537], [3.56, 4.339, 5.594], [7.599, 7.787, 10.173], [3.37, 10.364, 7.422], [10.158, 8.007, 10.693], [4.518, 7.212, 8.319], [3.714, 2.834, 6.281], [9.94, 1.556, 13.43], [9.412, 6.115, 12.427], [0.594, 0.667, 12.723], [8.383, 4.943, 11.913], [4.882, 2.354, 13.685], [0.763, 1.023, 9.932], [3.956, 2.235, 10.873], [3.457, 1.497, 5.351], [-0.065, 9.841, 22.463], [3.439, 2.067, 22.671], [6.501, 1.521, 18.671], [1.62, 8.427, 20.791], [4.329, 0.45, 20.397], [6.938, 0.594, 24.052], [5.396, 3.112, 20.844], [6.933, 9.84, 22.465], [1.43, 2.836, 18.18], [1.85, 3.155, 20.837], [0.55, 0.573, 19.873], [5.185, 7.001, 24.483], [3.618, 4.166, 20.354], [3.437, 0.593, 24.051], [7.652, 2.479, 17.333], [6.091, 1.062, 20.579], [1.9, 8.342, 16.979], [1.686, 8.432, 22.948], [8.686, 3.185, 22.967], [8.684, 4.559, 24.437], [1.687, 1.744, 24.487], [6.67, 9.924, 17.736], [5.186, 8.431, 22.947], [9.734, 10.421, 18.288], [2.477, 10.139, 20.099], [7.091, 4.496, 20.167], [1.249, 5.057, 18.013], [-0.056, 2.686, 20.037], [4.345, 7.211, 19.151], [6.935, 5.851, 24.062], [3.435, 5.852, 24.062], [5.239, 5.456, 19.817], [8.685, 7.0, 24.483], [5.184, 9.806, 24.414], [9.374, 1.994, 18.455], [1.684, 4.559, 24.436], [5.187, 3.183, 22.968], [5.235, 8.032, 20.743], [7.915, 5.799, 15.472], [0.66, 9.802, 17.158], [-0.065, 5.85, 24.061], [3.075, 8.826, 18.611], [3.434, 4.591, 22.482], [-0.063, 0.594, 24.051], [8.197, 0.424, 16.931], [2.629, 4.927, 16.394], [2.704, 5.704, 19.419], [-0.065, 4.592, 22.481], [5.186, 4.559, 24.436], [6.936, 4.593, 22.481], [5.846, 2.364, 16.304], [-0.064, 2.07, 22.672], [8.689, 9.804, 24.416], [1.685, 7.0, 24.481], [6.929, 9.979, 19.778], [3.436, 7.315, 22.666], [-0.065, 7.314, 22.664], [8.686, 8.43, 22.948], [0.02, 4.698, 19.5], [8.568, 3.093, 20.832], [1.688, 3.183, 22.968], [8.687, 1.743, 24.489], [6.936, 7.314, 22.665], [6.938, 2.069, 22.673], [6.906, 8.823, 15.589], [10.282, 4.409, 16.626], [7.249, 7.975, 19.989], [5.189, 1.744, 24.49], [1.687, 9.806, 24.416], [0.788, 6.991, 17.959], [8.941, 8.421, 20.909], [3.431, 9.84, 22.463], [0.825, 3.232, 15.029], [-0.106, 6.898, 20.362], [3.576, 3.038, 18.653], [3.686, 6.796, 17.001], [8.524, 8.799, 18.369], [8.207, 9.095, 13.687], [3.695, 1.864, 16.033], [2.576, 2.25, 18.407], [7.55, 8.998, 14.626], [4.398, 5.527, 15.255], [2.681, 1.014, 18.434], [4.859, 1.519, 16.334], [5.976, 7.981, 18.25], [5.122, 0.283, 16.67], [8.141, 6.144, 20.121], [2.224, 8.199, 15.037], [9.098, 2.968, 15.447], [3.628, 5.765, 16.19], [9.775, 7.191, 15.43], [7.402, 4.124, 18.3], [8.852, 6.481, 15.461], [3.294, 3.509, 14.472], [10.351, 3.557, 15.689]]}, "notes_on_the_results": {"known_limit": "Where our DFT code holds a lanthanide's 4f shell in the core, it uses pslibrary's PAW files with an added f projector. That projector was set by agreement with VASP, so a repeat in VASP isn't wholly independent. "}, "run_times": ["melt and quench of 2 cells with the learned potential PET-MAD, 64 runs (167 atoms): 2,157 to 5,094 s each on 4 vCPUs (AMD EPYC, Intel Xeon).", "r²SCAN relaxation in our DFT code, 122 runs (167 atoms): 182 to 1,385 s each on 16 vCPUs (AMD EPYC, Intel Xeon).", "HSE06 single point in our DFT code, 4 runs (167 atoms): 470 to 719 s each on 16 vCPUs (AMD EPYC).", "r²SCAN relaxation in our DFT code (167 atoms): 643 s on 16 vCPUs (AMD EPYC)."]}